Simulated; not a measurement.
{"subject": "Segregation of Ru in place of Ti to the coincidence interface of C54 TiSi2(001) with bcc Ta(110)", "series": ["Guests in place of Ti at the coincidence interface of C54 TiSi2(001) with bcc Ta(110), in which the guest changes", "Ru in place of Ti at the interfaces of TiSi2 (C54), in which the other material or the faces that meet changes"], "method": "Plane-wave PAW r²SCAN, at a cutoff of 450 eV, with no spin–orbit coupling, zero-point energy or entropy. The periodic cell has 168 sites and one guest for every 1.18 nm² of the interface, 8.2 Å from its images. Its size is fixed, and its second interface, whose atoms are held, is 13.0 Å away across the TiSi2. The learned potential PET-MAD proposed forms at the interface from 59 starts. r²SCAN relaxed 7 of those forms, mostly the likeliest to be lowest. The perfect crystal, in a cell of 96 sites, was searched likewise. Throughout, the perfect crystal included, the guest replaces one Ti atom. It may prefer another sort of site, which isn't compared here. A guest beside a vacancy wasn't tried, and a large one may lie lower there. Nor was it tried on the sites of the Ta or inside that, where it may lie lower. Relaxations ran to 0.015 eV/Å, looser than the program's default, on 3 k-points with a Gaussian smearing of 0.25 eV. Each energy is a single point on 22 k-points, at a smearing of 0.15 eV, with a search for lower electronic states, extrapolated to no smearing. In those the program solves a few k-points and interpolates to the rest, which isn't its default, and the search's trials take a coarser mesh. The other cells' meshes are about as dense. The other methods are such single points on r²SCAN's lowest structures, scaled to their own volume of TiSi2: PBEsol (360 eV, lengths × 0.996) and RPBE (360 eV, lengths × 1.0114). Neighbours are an element's atoms up to 1.25 times as far as its nearest. A segregation energy is a form's energy less that of the guest's lowest form in the perfect crystal, so a negative one means that the interface binds it. Whether the guest would dissolve or precipitate isn't tested.", "known_errors": "In our tests on 6 cases at interfaces, twice the area moved the lowest segregation energy by 0.04 eV on average (8% of the mean size, and at most 0.11 eV), and the change in the work of separation by 0.07 eV on average (8% of the mean size, and at most 0.18 eV). Harder searches on other potentials found a form over 0.05 eV lower, in the bulk or at the interface, in none of 20 random cases, and on the faces in 4 of 20. None of those tests had a compound wire or SiO2. ", "lab_check": "Too few measurements could be compared to pass or fail our segregation energies at interfaces. Against the only one, a loosely measured enthalpy at Al's interface with Al₂O₃, r²SCAN bound the guest too weakly, by 57% of the measured size.", "clean_interface": {"method": "r²SCAN", "surface_cells_of_wire_and_partner": [6, 15], "angle_between_their_shortest_lattice_vectors_deg": 10.7, "wire_strain_percent": 0, "partner_principal_strains_percent": [1.6, 0.2], "wire_thickness_A": 13.0, "partner_thickness_A": 9.3, "wire_atoms_in_a_full_layer": 18, "wire_atoms_added_at_the_interface": 0, "wires_outer_layers": [{"atoms": 18, "spacing_from_the_partners_first_layer_A": 2.25}], "pairs_across_the_interface": {"Si-Ta": {"shortest_A": 2.52, "within_3.37_A": {"pairs_per_nm2": 28.8, "mean_A": 2.77}}, "Ti-Ta": {"shortest_A": 2.63, "within_3.96_A": {"pairs_per_nm2": 22.9, "mean_A": 3.26}}}, "work_of_separation_J_m2": 3.99, "work_of_adhesion_against_a_perfect_face_J_m2": 3.99, "work_of_parting_one_layer_within_the_wire_J_m2": 2.99, "found_by": "learned potentials' searches over translations and the number of the wire's formula units, with the lowest forms relaxed in r²SCAN. The orientation and termination were chosen, and the interface was kept sharp."}, "in_the_perfect_crystal": [{"form": "in place of Ti", "r²SCAN": {"site_without_the_guest": {"neighbours": "10 Si at a mean 2.67 Å and 4 Ti at a mean 3.19 Å", "Voronoi_volume_A3": 14.0}, "guest_to_neighbours_A": {"Si": [2.53, 2.53, 2.53, 2.53, 2.77, 2.77, 2.77, 2.77, 2.79, 2.8], "Ti": [3.2, 3.2, 3.21, 3.21]}, "guest_Voronoi_volume_A3": 14.1, "largest_move_of_the_host_A": 0.05, "guest_Bader_charge_e": -0.68}}], "at_the_interface": [{"form": "in place of Ti, 1.2 Å from the plane", "such_places_per_nm2": 0.85, "r²SCAN": {"site_without_the_guest": {"neighbours": "7 Si at a mean 2.61 Å, 3 Ta at a mean 2.99 Å and 2 Ti at a mean 3.21 Å", "Voronoi_volume_A3": 15.1}, "guest_off_that_site_A": 0.31, "guest_to_neighbours_A": {"Si": [2.38, 2.42, 2.44, 2.46, 2.53, 2.65, 2.75], "Ta": [2.88, 3.05, 3.3], "Ti": [3.04, 3.1]}, "guest_Voronoi_volume_A3": 13.7, "largest_move_of_the_host_A": 0.66, "guest_Bader_charge_e": -1.09, "segregation_energy_eV": -0.75}}, {"form": "in place of Ti, 1.2 Å from the plane", "such_places_per_nm2": 0.85, "r²SCAN": {"site_without_the_guest": {"neighbours": "8 Si at a mean 2.70 Å, 2 Ta at a mean 2.93 Å and 2 Ti at a mean 3.17 Å", "Voronoi_volume_A3": 15.1}, "guest_off_that_site_A": 0.47, "guest_to_neighbours_A": {"Si": [2.34, 2.41, 2.45, 2.49, 2.68, 2.71, 2.78], "Ta": [2.68], "Ti": [2.99, 3.05]}, "guest_Voronoi_volume_A3": 13.7, "largest_move_of_the_host_A": 0.51, "guest_Bader_charge_e": -1.14, "segregation_energy_eV": -0.67}}, {"form": "in place of Ti, 1.3 Å from the plane", "such_places_per_nm2": 0.85, "r²SCAN": {"site_without_the_guest": {"neighbours": "8 Si at a mean 2.64 Å, 4 Ta at a mean 3.11 Å and 2 Ti at a mean 3.08 Å", "Voronoi_volume_A3": 14.7}, "guest_to_neighbours_A": {"Si": [2.47, 2.5, 2.58, 2.58, 2.59, 2.59, 2.67, 2.7], "Ti": [3.05, 3.07], "Ta": [3.05, 3.08, 3.35, 3.38]}, "guest_Voronoi_volume_A3": 14.2, "largest_move_of_the_host_A": 0.11, "guest_Bader_charge_e": -0.87, "segregation_energy_eV": -0.65}}, {"form": "in place of Ti, 1.2 Å from the plane", "such_places_per_nm2": 0.85, "r²SCAN": {"site_without_the_guest": {"neighbours": "8 Si at a mean 2.72 Å, 2 Ta at a mean 2.92 Å and 2 Ti at a mean 3.18 Å", "Voronoi_volume_A3": 15.3}, "guest_off_that_site_A": 0.5, "guest_to_neighbours_A": {"Si": [2.35, 2.43, 2.46, 2.48, 2.66, 2.7, 2.72], "Ta": [2.64], "Ti": [3.0, 3.06]}, "guest_Voronoi_volume_A3": 13.7, "largest_move_of_the_host_A": 0.6, "guest_Bader_charge_e": -1.15, "segregation_energy_eV": -0.64}}, {"form": "in place of Ti, 1.3 Å from the plane (the roomiest site)", "such_places_per_nm2": 0.85, "r²SCAN": {"site_without_the_guest": {"neighbours": "6 Si at a mean 2.68 Å, 2 Ti at a mean 3.01 Å and 4 Ta at a mean 3.15 Å", "Voronoi_volume_A3": 16.0}, "guest_off_that_site_A": 0.5, "guest_to_neighbours_A": {"Si": [2.41, 2.42, 2.5, 2.5, 2.58, 2.81], "Ti": [2.79, 2.86, 3.42], "Ta": [2.84, 3.01, 3.22, 3.53]}, "guest_Voronoi_volume_A3": 14.2, "largest_move_of_the_host_A": 0.71, "guest_Bader_charge_e": -1.0, "segregation_energy_eV": -0.51}}, {"form": "in place of Ti, 3.4 Å from the plane", "such_places_per_nm2": 0.85, "r²SCAN": {"site_without_the_guest": {"neighbours": "10 Si at a mean 2.73 Å and 4 Ti at a mean 3.08 Å", "Voronoi_volume_A3": 14.5}, "guest_to_neighbours_A": {"Si": [2.44, 2.5, 2.55, 2.64, 2.7, 2.73, 2.73, 2.78, 2.79], "Ti": [2.89, 3.03, 3.13, 3.41]}, "guest_Voronoi_volume_A3": 14.2, "largest_move_of_the_host_A": 0.34, "guest_Bader_charge_e": -0.78, "segregation_energy_eV": -0.46}}, {"form": "in place of Ti, 3.3 Å from the plane (the tightest site)", "such_places_per_nm2": 0.85, "r²SCAN": {"site_without_the_guest": {"neighbours": "10 Si at a mean 2.69 Å and 4 Ti at a mean 3.21 Å", "Voronoi_volume_A3": 14.3}, "guest_to_neighbours_A": {"Si": [2.38, 2.49, 2.52, 2.59, 2.61, 2.64, 2.67, 2.92], "Ti": [3.03, 3.09, 3.41, 3.43]}, "guest_Voronoi_volume_A3": 14.1, "largest_move_of_the_host_A": 0.23, "guest_Bader_charge_e": -0.78, "segregation_energy_eV": -0.07}}], "lowest_form": {"segregation_energy_eV": {"r²SCAN": -0.75, "PBEsol": -0.76, "RPBE": -0.74}, "agreement": "The methods agree on the sign. In r²SCAN, PBEsol and RPBE the interface binds the guest. They span 0.02 eV, or 3% of the largest."}, "cohesion": {"method": "The cell is parted between its two materials by 13 Å of vacuum, with a dipole correction, and relaxed. The change in the work of separation is the guest's energy on the faces less that in its lowest form at the interface (Rice and Wang's measure), so a positive one strengthens it and a negative one embrittles it. This is ideal brittle parting, with no plasticity, and it matters only as far as the guest gathers there. r²SCAN relaxed 11 forms on the faces, all but one from the potential. The two materials stay joined at the cell's second interface.", "lab_check": "This sort missed its lab check, of the sign of a guest's effect on adhesion. With the guest in the lowest form that counted on either face, r²SCAN (in some cases r²SCAN+rVV10) had the right sign in 12 of 13 cases where it lowers a measured adhesion, and in 6 of 11 where it raises one (3 of 11 before we found values on oxides' faces unsound, and stopped counting them). With the guest kept on the wire's face those were 9 of 13 and 9 of 11. Most of the measurements are loose, and a bare face can be far more reactive than a real one.", "with_the_guest_on_the_face_of_the_wire": {"form": "in place of Ti, 1.0 Å beneath the outermost plane of the face of TiSi2, though open to the vacuum", "r²SCAN": {"site_without_the_guest": {"neighbours": "8 Si at a mean 2.67 Å and 2 Ti at a mean 3.16 Å"}, "guest_off_that_site_A": 0.31, "guest_to_neighbours_A": {"Si": [2.35, 2.37, 2.46, 2.52, 2.54, 2.56, 2.6, 2.72], "Ti": [3.0, 3.03]}, "largest_move_of_the_host_A": 0.79, "guest_Bader_charge_e": -1.08, "change_in_work_function_eV": 0.19, "segregation_energy_eV": -1.01}, "change_in_work_of_separation_eV_per_guest": {"r²SCAN": -0.25, "PBEsol": 0.15, "RPBE": -0.07}, "at_this_coverage": {"r²SCAN": {"J_m2": -0.03, "percent_of_the_clean_work": -0.9}}, "agreement": "The methods disagree on the sign. In r²SCAN and RPBE it lowers the work of separation of the interface. In PBEsol it raises the work of separation of the interface. They span 0.40 eV, or 160% of the largest."}, "with_the_guest_on_the_face_of_the_other_material": {"form": "1.6 Å beyond the outermost plane of the face of Ta, with one Ti site left empty on the other face", "r²SCAN": {"site_without_the_guest": {"neighbours": "6 Si at a mean 2.66 Å and 2 Ti at a mean 2.81 Å"}, "guest_to_neighbours_A": {"Ta": [2.41, 2.41, 2.81, 2.82]}, "largest_move_of_the_host_A": 0.59, "guest_Bader_charge_e": -1.02, "change_in_work_function_eV": -0.27, "segregation_energy_eV": 0.56}, "change_in_work_of_separation_eV_per_guest": {"r²SCAN": 1.32, "PBEsol": 1.78, "RPBE": 1.13}, "at_this_coverage": {"r²SCAN": {"J_m2": 0.18, "percent_of_the_clean_work": 4.5}}, "agreement": "The methods agree on the sign. In r²SCAN, PBEsol and RPBE it raises the work of this parting, which isn't the easiest. They span 0.65 eV, or 37% of the largest."}, "notes_on_the_results": {"doubts": ["The clean TiSi2 parts more easily within itself, so this isn't where the joint would break, and its own atoms may also gain by staying on the other face."]}}, "structure": {"about": "The lowest form at the interface, relaxed in r²SCAN, in Å, from the guest outwards. The interface is normal to z.", "cell": [[7.115, 4.132, 0.0], [-7.2, 12.397, 0.0], [-0.696, -0.147, 22.299]], "atoms": "Ru 0.00 0.00 0.00; Si -1.24 0.60 -1.94; Si 1.31 -0.72 -1.91; Si 1.42 -1.97 0.22; Si 0.09 2.45 0.21; Si -2.03 -1.46 0.38; Si -2.26 1.34 0.31; Si 2.38 1.35 0.32; Ta 1.17 0.68 2.54; Ti 1.34 1.97 -1.90; Ta -1.69 0.09 2.54; Ti -1.12 -2.10 -1.99; Ta -0.13 -2.25 2.41; Ti -0.71 -3.84 0.15; Si -3.40 -0.74 -1.84; Si -1.06 3.34 -1.87; Si 3.91 -0.68 0.51; Si 3.62 0.50 -1.77; Si 1.12 -3.55 -1.84; Ta -0.23 3.28 2.56; Ta 2.74 -1.88 2.55; Si 1.18 0.61 -4.01; Si -1.12 -0.73 -4.07; Ti -3.52 1.99 -1.85; Ti 3.50 -2.18 -1.71; Ti -4.60 -0.14 0.34; Ti -1.17 2.02 -4.03; Ti -2.36 4.02 0.23; Ti 1.21 -2.16 -4.00; Ta -3.09 2.55 2.60; Ta -3.02 -2.91 2.40; Ta 0.53 -0.83 4.85; Ti 2.34 -4.38 0.28; Si 1.21 4.71 -1.77; Si 0.06 5.16 0.49; Ta -0.93 1.62 4.89; Si 1.26 3.40 -3.97; Ta -4.52 -0.48 2.90; Si -1.18 -4.84 -2.05; Si -3.57 0.59 -4.00; Si -4.69 2.69 0.42; Si 3.65 -0.80 -3.95; Si -1.18 -3.54 -4.11; Ta -2.32 -1.40 4.87; Ta 1.23 -4.76 2.77; Si 4.80 -2.99 0.51; Ta 1.89 2.14 4.93; Ti 3.61 1.96 -3.98; Ta 3.40 -0.29 4.86; Ta -1.59 -5.34 2.54; Si -3.48 4.66 -2.01; Si 0.42 -6.16 0.77; Ta 2.01 -3.26 4.93; Ta -0.88 -3.82 4.86; Si 0.06 1.34 -6.10; Si -1.24 4.73 -3.98; Ta -3.78 1.09 4.95; Si 0.01 -1.50 -6.15; Si -3.53 3.34 -4.07; Si 3.58 -4.92 -1.87; Si 3.55 -3.55 -3.97; Ta -1.64 5.64 2.60; Ti -1.18 6.07 -1.77; Si 1.25 -4.88 -4.04; Ta 4.13 -4.34 2.61; Ti 2.41 -0.08 -6.09; Ti -2.35 -0.06 -6.18; Ti 1.08 -6.25 -1.88; Ta 0.45 4.63 4.95; Ta -5.94 2.07 2.61; Ta -2.39 4.10 4.92; Si -5.90 3.35 -1.83; Si 2.37 2.66 -6.07; Si -4.72 5.25 -0.12; Si 5.87 -3.56 -1.77; Si 2.46 -2.83 -6.11; Si -2.39 2.69 -6.20; Si -2.64 6.67 0.40; Si -2.31 -2.81 -6.20; Ta -4.53 5.08 2.39; Ti 0.02 4.06 -6.09; Ti 1.19 6.11 -3.97; Ta 1.23 0.64 7.25; Ta -1.60 0.11 7.21; Ta 4.82 -2.75 4.92; Ti 0.05 -4.22 -6.21; Ti 5.96 -2.19 -4.02; Ta -0.15 -2.31 7.20; Si -4.71 1.36 -6.11; Ti -0.10 7.86 0.29; Ta 2.71 -1.80 7.20; Ta -0.23 3.12 7.28; Si 4.75 -1.47 -6.17; Ta -5.22 3.56 4.89; Ta 0.56 -6.34 4.93; Ti -3.60 6.13 -4.04; Ti -0.06 -0.04 -8.18; Ta -3.09 2.56 7.19; Ta -0.18 -7.79 2.78; Ta -3.00 -2.93 7.18; Ta 3.38 -5.82 4.88; Ta -4.51 -0.48 7.24; Si -1.19 7.50 -3.95; Si -2.34 5.46 -6.17; Si -6.00 4.71 -4.01; Si -0.02 2.68 -8.22; Si 2.42 -1.47 -8.18; Si 2.42 1.33 -8.21; Si 2.38 -5.61 -6.19; Ta 1.30 -4.78 7.16; Ta -0.98 7.10 4.96; Si -2.29 1.36 -8.34; Si 0.05 -2.81 -8.33; Ti -4.76 4.09 -6.17; Si -2.42 -1.47 -8.33; Ti 4.80 -4.21 -6.13; Ta -1.59 -5.37 7.19; Si -0.05 6.83 -6.09; Ta -1.68 5.58 7.21; Si 0.10 -6.93 -6.18; Ta 4.11 -4.31 7.23; Ti 2.47 4.06 -8.16; Ta -5.96 1.96 7.25; Ti 2.40 -4.18 -8.30; Ti -2.36 4.10 -8.37; Ti 4.77 -0.09 -8.37; Ta 0.62 -0.84 9.73; Ta -0.99 1.69 9.60; Ta -2.27 -1.35 9.47; Si 0.00 5.48 -8.17; Ta -4.50 5.03 7.18; Si -4.76 2.69 -8.31; Ta 2.00 2.06 9.60; Si 4.86 -2.83 -8.31; Si 0.00 -5.61 -8.40; Ta 3.52 -0.33 9.53; Si 1.19 -0.76 -10.08; Ta -3.83 0.97 9.47; Ta 2.03 -3.43 9.52; Ta -0.82 -3.87 9.55; Ti 1.21 2.02 -10.31; Ta -2.50 4.08 9.51; Ta -0.20 -7.94 7.17; Si -1.07 0.40 -10.67; Ti -1.22 -2.26 -10.42; Ta 0.40 4.58 9.73; Si 3.29 0.64 -10.52; Si 4.75 -5.57 -8.31; Ta 4.86 -2.71 9.59; Si -0.86 3.42 -10.54; Si 1.23 -3.40 -10.54; Si 2.49 -6.93 -8.39; Ta 0.56 -6.39 9.14; Ti 3.57 -2.01 -10.40; Ti -3.48 2.18 -10.43; Si 1.24 4.81 -10.08; Si -3.63 -0.48 -10.67; Ta -5.27 3.48 9.55; Ti 0.00 8.18 -8.29; Ta 3.36 -5.93 9.58; Si -1.15 -4.96 -10.66; Ta -1.00 7.17 9.53; Si 3.57 -4.70 -10.47; Ti -1.15 6.06 -10.40; Si -3.54 4.88 -10.67; Ti 1.25 -6.24 -10.54; Si -5.92 3.32 -10.53; Si 6.06 -3.65 -10.46"}, "run_times": ["relaxations with the learned potential PET-MAD, which propose the guest's sites, 3 runs (96 to 168 atoms): 68 to 335 s each on 16 vCPUs (AMD EPYC).", "r²SCAN relaxation, 14 runs (96 to 168 atoms): 79 to 2,458 s each on 8 vCPUs (AMD EPYC, Intel Xeon).", "r²SCAN single point, with a search for lower electronic states, in the DFT code, 2 runs (96 atoms): 330 to 436 s each on 8 vCPUs (AMD EPYC).", "PBEsol stresses of the perfect crystal, for its lattice, in the DFT code (6 atoms): 76 s on 16 vCPUs (AMD EPYC).", "PBEsol single point, with a search for lower electronic states, in the DFT code, 2 runs (96 atoms): 211 to 216 s each on 8 vCPUs (AMD EPYC).", "RPBE stresses of the perfect crystal, for its lattice, in the DFT code (6 atoms): 59 s on 16 vCPUs (AMD EPYC).", "RPBE single point, with a search for lower electronic states, in the DFT code, 2 runs (96 atoms): 163 to 179 s each on 8 vCPUs (AMD EPYC).", "r²SCAN single point, with a search for lower electronic states, in the DFT code, 8 runs (168 atoms): 854 to 2,306 s each on 16 vCPUs (AMD EPYC, Intel Xeon).", "PBEsol single point, with a search for lower electronic states, in the DFT code, 2 runs (168 atoms): 237 to 386 s each on 16 vCPUs (AMD EPYC, Intel Xeon).", "RPBE single point, with a search for lower electronic states, in the DFT code, 2 runs (168 atoms): 418 to 474 s each on 16 vCPUs (AMD EPYC).", "r²SCAN relaxation, in which at least one calculation stopped for want of memory, 18 runs: 680 to 2,951 s each on 8 vCPUs (AMD EPYC, AMD EPYC 9755, Intel Xeon).", "r²SCAN relaxation, 11 runs (168 atoms): 21 to 36 s each on one H100.", "r²SCAN relaxation, 7 runs (168 atoms): 379 to 1,290 s each on 16 vCPUs (AMD EPYC, Intel Xeon, Intel Xeon 6975P-C).", "r²SCAN single point, with a search for lower electronic states, in the DFT code, 4 runs (168 atoms): 92 to 108 s each on one H100.", "PBEsol single point, with a search for lower electronic states, in the DFT code, 4 runs (168 atoms): 29 to 38 s each on one H100.", "RPBE single point, with a search for lower electronic states, in the DFT code, 4 runs (168 atoms): 34 to 43 s each on one H100."]}